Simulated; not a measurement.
{"formula": "Ca2BiIrO6", "space_group": "R-3", "property": "effective masses", "method": {"name": "r²SCAN without spin–orbit coupling or phonons, as the bare bands' conductivity masses, averaged over each edge's carriers at 300 K", "program": "The DFT code and BoltzTraP2 26.3.1", "known_error": "Our tests don't cover masses that fail their checks, or that are from a gap under 0.1 eV."}, "notes": ["Carrier masses, by BoltzTraP2 on the DFT code's bands in r²SCAN without spin–orbit coupling, whose gap is 0.05 eV. They are averaged over the carriers in all of a band edge's valleys at 300 K, with one relaxation time. The figures in these notes are only a guide, and aren't given as values.", "The remaining notes are on the crystal's structure and ground state.", "The magnetic orders were compared without spin–orbit coupling, which is strong on Ir, and can change which is lowest.", "r²SCAN can choose the wrong magnetic order, or give one to a crystal that really has none."], "caution": "Some of these results are doubtful; see the notes after them.", "values": {"electron_mass_mₑ": null, "hole_mass_mₑ": null}, "structure": {"cell": {"a": 5.881, "c": 13.542}, "sites": [["Ca", "6c", 0, 0, 0.2749], ["Bi", "3a", 0, 0, 0], ["Ir", "3b", 0, 0, 0.5], ["O", "18f", 0.0329, 0.2898, 0.584]], "relaxed_in": "r²SCAN", "starting_structure": "a calculated one, made by putting other elements into a structure from the Materials Project or the Crystallography Open Database and relaxing it with the learned potential PET-OMat"}, "ground_state": {"method": "r²SCAN", "program": "dft", "energy_above_hull_meV_per_atom": 100, "magnetic_order": "antiferromagnetic"}, "notes_on_the_results": {"notes": ["Electrons: 2.68 mₑ in the ab plane and 7.59 along c, with a harmonic mean of 3.41. Their density-of-states mass, with all bands and valleys, is 5.31 mₑ. Two bands of one spin meet at the edge, to within 5 meV.", "Holes: 1.79 mₑ in the ab plane and 4.74 along c, with a harmonic mean of 2.26. Their density-of-states mass, with all bands and valleys, is 5.92 mₑ. At the edge's own wavevector, the next band of its spin lies 0.47 eV lower. Among the states within 0.1 eV of the edge, that vertical distance falls to about 0.31 eV.", "The magnetic cell is twice as large as the crystal's primitive cell. That folds the bands, so the next band can be the same one, brought from another wavevector.", "With a gap under 0.1 eV the masses are unsure, since a slight error in the levels could close it, or change a light mass greatly.", "The remaining notes are on the crystal's structure and ground state.", "The Ir ions lie on a symmetry axis and, by a rough count from the net moment, may have their d level partly filled. Uniform strains that split it led to no clearly lower state, but no run started from a Jahn–Teller distortion that alternates from ion to ion. So r²SCAN could have missed a gap that needs such a distortion, or an order of the orbitals or charges.", "Without a U, the gap in r²SCAN of a compound with moments on an open d shell can be several times too narrow.", "Spin–orbit coupling takes the ground state's largest spin moment from 0.77 to 0.53 μB."]}, "run_times": {"this_property": ["r²SCAN single point with band energies, 7 runs (20 atoms, 392 k-points, spin-polarised): from 25 s (bands at 48 k-points) to 79 s (bands at 320 k-points) on 16 vCPUs, summing to 6.1 min.", "BoltzTraP2, band interpolation and Boltzmann transport (20 atoms, 10 bands, 576 irreducible k-points): 32 s on 4 vCPUs (AMD EPYC).", "Together these used 1.7 vCPU-hours."]}}